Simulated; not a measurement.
{"formula": "Mg2NiGa6", "space_group": "C2/m", "property": "electric field gradients and quadrupole couplings", "method": {"name": "r²SCAN", "program": "dft", "known_error": "In our tests on 74 crystals, 83 quadrupole couplings of various elements lay typically 10% from the measured ones, and within 25% four times in five, though small ones can be far off."}, "notes": ["The gradients are for atoms at rest. Vzz is the tensor's principal value of largest size. A coupling is the size of eQVzz/h, for the isotope's tabulated quadrupole moment Q (Stone, IAEA, INDC(NDS)-0833, 2021). A site's number counts its element's sites in the structure's order."], "caution": "Some of these results are doubtful; see the notes after them.", "structure": {"cell": {"a": 9.426, "b": 5.346, "c": 6.006, "beta": 90.59}, "sites": [["Mg", "4i", 0.3355, 0, 0.096], ["Ni", "2a", 0, 0, 0], ["Ga", "4i", 0.1667, 0, 0.6854], ["Ga", "8j", 0.0863, 0.2524, 0.3193]], "relaxed_in": "r²SCAN", "starting_structure": "a calculated one from the Alexandria database"}, "values": {"sites": {"Mg": {"Vzz_1e21_V_per_m2": 0.9, "asymmetry": 0.18, "isotope": "25Mg", "quadrupole_coupling_size_MHz": 4.35, "highest_NQR_line_MHz": 1.29}, "Ni": {"Vzz_1e21_V_per_m2": null}, "Ga1": {"Vzz_1e21_V_per_m2": -3.71, "asymmetry": 0.07, "Vzz_axis": "at 29° to its shortest bond (to Ni)", "isotope": "69Ga", "quadrupole_coupling_size_MHz": 15.3, "highest_NQR_line_MHz": 7.68}, "Ga2": {"Vzz_1e21_V_per_m2": -3.54, "asymmetry": 0.45, "Vzz_axis": "at 25° to its shortest bond (to Ni)", "isotope": "69Ga", "quadrupole_coupling_size_MHz": 14.6, "highest_NQR_line_MHz": 7.56}}}, "ground_state": {"method": "r²SCAN", "program": "dft", "energy_above_hull_meV_per_atom": 91, "magnetic_order": "none"}, "notes_on_the_results": {"notes": ["In 10²¹ V/m², Vzz comes out as −0.1 (asymmetry 0.27) at Ni. That isn't given as a value, since it changes much with the k-points.", "By Löwdin's projections, Ga1's p orbital along the axis of Vzz holds 0.88 electrons, and the two across it 0.76 each on average; Ga2's p orbital along the axis of Vzz holds 0.87 electrons, and the two across it 0.76 each on average. These counts move charge from anions to cations, so they compare only between sites with like neighbours, and to about 0.03 electron. In our tests an imbalance of under 0.2 electron followed the gradient poorly.", "At Mg, a coarser mesh of k-points may change the gradient by up to a quarter, or by 0.04 × 10²¹ V/m² where it is small."]}, "run_times": {"this_property": ["r²SCAN single point with electric field gradients, 2 runs (9 atoms): 27 s (1,296 k-points) and 38 s (2,700 k-points) on 16 vCPUs.", "r²SCAN single point (9 atoms, 576 k-points): 32 s on 16 vCPUs (AMD EPYC).", "Together these used 26 vCPU-minutes."]}}